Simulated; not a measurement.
{"formula": "ZrC", "space_group": "Fm-3m", "property": "dilute substitutional solute", "of": {"solute": "Al"}, "method": {"name": "r²SCAN supercell, relaxed in a fixed cell and corrected for its strain", "program": "dft", "known_error": "In pure non-magnetic metals, plain r²SCAN missed 22 measured heats of solution by 0.13 eV on average and up to 0.5, 32 changes of volume by 0.6 Å³ and up to 3.8, with transition metals' the worst, and 18 bindings with a vacancy by 0.07 eV and up to 0.2, and all three heats at saturation were 0.3 to 0.7 eV too high; no compound was checked."}, "notes": ["One atom of Al took the place of one of Zr or C in a supercell of 54 atoms that repeats every 10.0 Å, and the atoms were relaxed in the fixed cell. Each of two unlike sites was calculated."], "values": {"replaces": "Zr", "heat_of_solution_from_its_element_eV": 2.19, "chemical_potential_of_the_replaced_atom_for_that_heat_from_its_element_eV": -2.01, "heat_of_solution_at_saturation_eV": 2.72, "change_of_volume_Å3_per_solute_atom": -4.7, "strongest_binding_with_a_neighbouring_vacancy_that_is_not_rare_at_that_chemical_potential_eV": 0.95, "that_vacancy_is_of": "C"}, "structure": {"cell": {"a": 4.711}, "sites": [["Zr", "4a", 0, 0, 0], ["C", "4b", 0.5, 0.5, 0.5]], "relaxed_in": "r²SCAN", "starting_structure": "a measured one from the Crystallography Open Database"}, "ground_state": {"method": "r²SCAN", "program": "dft", "energy_above_hull_meV_per_atom": 0, "magnetic_order": "none"}, "notes_on_the_results": {"notes": ["Its heat of solution on Zr is 2.19 eV, counted from fcc Al (space group Fm-3m). That is for the growth of the host that favours the solute most, with a chemical potential, counted from the element at 0 K, of −2.01 eV for Zr, in equilibrium with elemental C. The heat would be 3.28 eV on C, in the growth that favours each. So those differences needn't be site preferences. The Al prefers the site of Zr to that of C by 2.38 eV where the host is grown poorest in Zr, and the site of C to that of Zr by 0.21 eV where it is poorest in C. At saturation the heat on Zr is 2.72 eV, with chemical potentials, counted from the elements at 0 K, of −0.53 eV for Al and −2.01 eV for Zr, in equilibrium with elemental C and solid Zr₄Al₃C₆ from the Materials Project. The higher the heat at saturation, the less dissolves.", "With the Al on Zr, relaxing moves the nearest atoms: 6 C by 0.02 Å inwards. The Al stays on the site, and as nearest neighbours has 6 C at 2.34 Å. By the cell's stress and the host's bulk modulus, each atom of Al would shrink the crystal by 4.7 Å³, or 36% of a mean atom's volume. For the fixed cell's strain, 0.01 eV has been taken off its energy there. This state has no moments, and no run started with one on the solute.", "On C the Al would change the volume by +12.8 Å³, and has 6 Zr at 2.55 Å.", "Its binding energy with a vacancy of C at 2.36 Å is 0.95 eV, so they attract. There the Al, which is on Zr, moves 0.21 Å away from the empty site. With other neighbours it is −0.10 eV for Zr at 3.33 Å. Each is counted from the solute and the vacancy in cells of their own, with every cell corrected for its strain. A lone vacancy takes 1.25 eV on C and 7.70 eV on Zr, in the growth for which the heat of solution is given. A kind that takes over 0.3 eV more than the cheapest is rare, and its binding doesn't count.", "No site between the atoms was calculated. Each cell was relaxed again after the Al, or a lone vacancy's neighbour, had been pushed 0.3 Å off its place, so that no symmetry could hold it. That gained no more than 0.02 eV. A lower form may still have been missed. Zero-point motion and the entropy of vibrations are left out."]}, "run_times": {"this_property": ["Choice of a supercell: 3 s on 16 vCPUs (AMD EPYC).", "r²SCAN single point (2 atoms, 18×18×18 k-mesh): 3 s on 4 vCPUs (Intel Xeon 6975P-C).", "r²SCAN single point (53 atoms, 3×3×3 k-mesh, spin-polarised): 17 s on 16 vCPUs (AMD EPYC).", "r²SCAN single point, 2 runs (2 atoms, 18×18×18 k-mesh): 5 s each on 4 vCPUs (AMD EPYC).", "r²SCAN single point, 11 runs: from 13 s (54 atoms, 3×3×3 k-mesh, spin-polarised) to 66 s (53 atoms, 6×6×6 k-mesh) on 16 vCPUs (AMD EPYC), summing to 5.5 min.", "r²SCAN relaxation in a fixed cell, 17 runs (3×3×3 k-mesh): from 9 s (54 atoms, 3 steps) to 46 s (53 atoms, 5 steps) on 16 vCPUs (AMD EPYC), summing to 7.0 min.", "r²SCAN relaxation in a fixed cell (53 atoms, 3×3×3 k-mesh, 5 steps): 16 s on 16 vCPUs (AMD EPYC).", "Together these used 3.5 vCPU-hours.", "Its runs, timed or not, include those on the perfect crystal, but not any shared ones behind its elements' energies and its competing phases."]}}